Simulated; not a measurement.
{"formula": "BaMgCu2", "space_group": "P6_3/mmc", "property": "optical response and colour of a metal", "method": {"name": "r²SCAN", "program": "dft", "known_error": "In our tests on 21 metals, its reflectance near 633 nm missed the measured one by 4 percentage points in the median, but by 19 to 28 in copper, TiN and AuAl₂, and in an earlier test by 38 in VN."}, "notes": ["The spectrum is that of independent particles, without local fields or spin–orbit coupling. The free electrons' damping isn't calculated, but taken as 0.1 eV. The transitions between bands are smeared by 0.1 eV, and their lifetimes, which would smooth peaks and dips, are left out.", "A reflectance is a flat surface's at normal incidence, and the colour is that of its mirror reflection in daylight. They and ε are means over polarisations. The film is free-standing and has that mean ε, and the sunlight is AM1.5G. The sphere is far smaller than the wavelength, and a value for a range is a mean over photon energy. The dip is the lowest clear local minimum from 390 to 750 nm, and its place is only rough.", "r²SCAN puts the filled d bands of Cu too high, so any transitions from them begin too low, in a true metal by some tenths of an eV.", "The lowest plasmon is taken as the first energy at which ε₁ rises through zero with an ε₂ under 2, or under 5 if that zero is sharp. The strongest peak of energy loss can lie far higher. Over 8 eV ε₁ often grazes zero, so the plasmon can be many eV wide, and another zero could have counted. Its energy hasn't been tested against measurement."], "structure": {"cell": {"a": 4.54, "c": 11.163}, "sites": [["Ba", "2c", "1/3", "2/3", 0.25], ["Mg", "2a", 0, 0, 0], ["Cu", "4f", "1/3", "2/3", 0.5299]], "relaxed_in": "r²SCAN", "starting_structure": "a calculated one from the Alexandria database"}, "values": {"unscreened_plasma_energy_of_free_electrons_eV": 4.46, "least_unscreened_plasma_energy_over_polarisations_eV": 3.35, "polarisation_of_plasmon_and_onset": "across c", "lowest_plasmon_eV": 8.06, "interband_onset_eV": null, "reflectance_percent": {"450 nm": 48, "550 nm": 64, "633 nm": 65, "650 nm": 65}, "permittivity_at_633_nm": {"ε1": -9.2, "ε2": 8.8}, "dip_in_reflectance": {"wavelength_nm": 410, "reflectance_percent": 37}, "interband_ε2": {"0.5 eV": 64, "0.75 eV": 36, "1 eV": 22, "1.25 eV": 16, "1.5 eV": 16, "2 eV": 8.0, "3 eV": 6.3, "5 eV": 3.1}, "plasmonic_quality_−ε1/ε2_at_633_nm": 1.0, "colour_CIELAB": {"L*": 83, "a*": -3, "b*": 15, "C*": 16}, "sunlight_absorbed_by_an_opaque_piece_percent": 36, "daylight_through_a_10_nm_film_percent": 50, "width_of_hyperbolic_range_eV": 0.0, "absorption_of_a_small_sphere_in_water_um2_per_um3": {"400 to 700 nm": 34, "700 to 1350 nm": 6.6}, "mean_interband_ε2_from_800_to_2500_nm": 27}, "ground_state": {"method": "r²SCAN", "program": "dft", "energy_above_hull_meV_per_atom": 61, "magnetic_order": "none"}, "notes_on_the_results": {"notes": ["The free electrons' plasma energy is 4.46 eV (4.9 across c and 3.4 along c). The plasmon is given for light polarised across c, where the crystal conducts best. With the transitions between bands, the lowest plasmon lies at 8.06 eV, where that polarisation's ε₁ rises through zero and ε₂, with the free electrons' part, is 1.2.", "Up to 8 eV, the mean ε₂ of the transitions between bands has a local peak of 6.9 at 3.7 eV. For light polarised across c, the ε₂ of the transitions between bands is already over 1 at 0.3 eV, the lowest energy that is looked at, so no onset is given. A clear window, in which it stays under 1 just above the plasmon, is looked for only where the plasmon lies under 5 eV.", "At 633 nm, by axis, ε is −14 + 8.4i across c and 0.07 + 9.4i along c. Depending on the polarisation, it reflects 77% across c and 41% along c, a contrast of 36 points.", "Between 0.5 and 5 eV, a small sphere of it in water absorbs with its most prominent peak at 4.87 eV, where its cross-section for each volume is 151 μm² per μm³ and ε is −2.3 + 2.2i for the polarisation that absorbs most. The sphere's plasmon needs ε₁ near −3.5 and a small ε₂.", "From 1.93 eV to 3.76 eV, ε₁ is negative for one polarisation and positive for another. But to count as hyperbolic it has to be larger in size than ε₂ in both, and no such range is 0.05 eV wide. Within that stretch it comes nearest at 3.52 eV, where ε is −3.0 + 5.7i across c and 3.4 + 7.9i along c."]}, "run_times": {"this_property": ["r²SCAN single point with independent-particle optics (8 atoms, 400 k-points, 126 bands, k·p interpolation between the k-points): 68 s on 4 vCPUs (AMD EPYC)."]}}